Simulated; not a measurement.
{"formula": "Rb3Zn2NiF9", "space_group": "P-3m1", "property": "orbital make-up of the electronic states", "method": {"name": "r²SCAN+U (U = 2.4 eV on Ni), with Löwdin's projections of the states", "program": "our DFT code", "known_error": "In our tests on eleven compounds of Cr to Ni, VASP's U, which acts on other orbitals than our DFT code's, gave the d states 1 to 9 points more of the valence edge, in one made the lowest empty state another band's, and moved the d states' centre up by up to 0.4 eV and the anion's p down by up to 0.6 in the five where those were compared, while another choice of orbitals often changes a share by 10 to 60% of itself."}, "notes": ["Our DFT code projects the states on free atoms' orbitals, made orthogonal by Löwdin's method, and our own script averages over energy, so counts and shares are approximate.", "A shell's centre is the mean energy of the middle 80% of its filled states, over all its element's atoms, and its marks are the means around their 10% and 90% points. Its count includes its share of the bonds, so a formally empty shell has one too.", "What a shell has below the lowest energy that is counted, as in the 2s bands of N, O and F, is left out, so its count can be short.", "In our tests against measurement (in arXiv:1505.05245 and arXiv:2007.11150), r²SCAN put the d states of Zn and Cd 1.6 to 3.2 eV too high.", "Energies are from the valence-band top, and states are counted down to −12 eV, or −17 for Rb 4p and Zn 3d. A shell may have gaps between its marks, so its centre is a mean and needn't be a level. Weight in a distant band can pull a mark far out, and the centre too.", "The U lowers the filled states of the shell that it acts on and raises the empty ones, so these figures depend on its size.", "The shares of the highest filled and the lowest empty state are means over any states that are degenerate with them. Those within 0.3 eV can differ, since a flatter band nearby can outweigh that state.", "The rest of the states lies in shells that aren't named, such as most elements' outer s, or in no orbital, as between the atoms. Most metals' empty p shells aren't projected on, so their neighbours' counts and shares take in part of that weight.", "These states are calculated without spin–orbit coupling, which would split Rb 4p.", "The remaining notes are on the crystal's structure and ground state.", "In our tests on five chlorides and bromides, the gap in r²SCAN with a U was up to 1.5 eV too narrow. We have tested no fluoride, whose gap may be several eV too narrow.", "r²SCAN+U can choose the wrong magnetic order, or give one to a crystal that really has none."], "values": {"filled_shells": {"Rb 4p": {"electrons_per_atom": 6.0, "centre_eV": -7.67, "lower_mark_eV": -7.9, "upper_mark_eV": -6.8}, "Zn 3d": {"electrons_per_atom": 10.0, "centre_eV": -3.47, "lower_mark_eV": -4.9, "upper_mark_eV": -1.5}, "Ni 3d": {"electrons_per_atom": 8.1, "centre_eV": -1.87, "lower_mark_eV": -4.5, "upper_mark_eV": -0.5}, "F 2p": {"electrons_per_atom": 5.8, "centre_eV": -2.54, "lower_mark_eV": -4.8, "upper_mark_eV": -1.3}}, "shares_within_0.3_eV_of_the_valence_band_top_percent": {"F 2p": 59, "Zn 3d": 22, "Ni 3d": 18, "the rest": 1}, "shares_within_0.3_eV_of_the_conduction_band_bottom_percent": {"Ni 3d": 86, "F 2p": 7, "the rest": 7}, "shares_of_the_highest_filled_state_percent": {"F 2p": 60, "Zn 3d": 21, "Ni 3d": 17, "the rest": 1}, "shares_of_the_lowest_empty_state_percent": {"Ni 3d": 86, "F 2p": 5, "the rest": 9}}, "structure": {"cell": {"a": 5.792, "c": 7.094}, "sites": [["Rb", "1a", 0, 0, 0], ["Rb", "2d", "1/3", "2/3", 0.3339], ["Zn", "2d", "1/3", "2/3", 0.8324], ["Ni", "1b", 0, 0, 0.5], ["F", "3e", 0.5, 0, 0], ["F", "6i", 0.1659, 0.8341, 0.6656]], "relaxed_in": "r²SCAN+U (U = 2.4 eV on Ni)", "starting_structure": "a calculated one from the Alexandria database"}, "ground_state": {"method": "r²SCAN+U", "program": "our DFT code", "energy_above_hull_meV_per_atom": 2, "magnetic_order": "antiferromagnetic"}, "notes_on_the_results": {"notes": ["The highest energy at which Rb 4p holds most of the states is −7.34 eV, and the next band begins 1.45 eV above that."]}, "run_times": {"this_property": ["Our DFT code, r²SCAN+U single point with density of states (30 atoms, 5×5×5 k-mesh, 11×11×11 k-mesh for the density of states, spin-polarised): 14 min on 16 vCPUs (Intel Xeon)."]}}